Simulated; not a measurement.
{"formula": "Cs3IrF7", "space_group": "P4/mbm", "property": "a calculation that gave no result", "of": {"calculation": "magnetocrystalline anisotropy", "settings": {"functional": "r2SCAN", "self-consistent": false}}, "method": {"name": "magnetocrystalline anisotropy, for the crystal as relaxed in r²SCAN", "program": "dft"}, "notes": ["The remaining notes are on the crystal's structure and ground state.", "The magnetic orders were compared without spin–orbit coupling, which is strong on Ir, and can change which is lowest.", "r²SCAN can choose the wrong magnetic order, or give one to a crystal that really has none."], "caution": "The crystal's structure or ground state is in some doubt; see the notes after the results.", "structure": {"cell": {"a": 8.437, "c": 6.347}, "sites": [["Cs", "2a", 0, 0, 0], ["Cs", "4h", 0.1875, 0.6875, 0.5], ["Ir", "2d", 0, 0.5, 0], ["F", "2b", 0, 0, 0.5], ["F", "4g", 0.1615, 0.6615, 0], ["F", "8k", 0.3849, 0.8849, 0.2193]], "relaxed_in": "r²SCAN", "starting_structure": "a calculated one from the Alexandria database"}, "ground_state": {"method": "r²SCAN", "program": "dft", "energy_above_hull_meV_per_atom": 1, "magnetic_order": "ferromagnetic", "kind_of_order_is_decided_in_this_method": false}, "notes_on_the_results": {"notes": ["The anisotropy is not settled, since the spins' response to spin–orbit coupling could not be solved in second variation. Self-consistent runs, which don't need that response, weren't made.", "The remaining notes are on the crystal's structure and ground state.", "The magnetic order is undecided, since the lowest states are too close to rank with confidence.", "Without a U, the gap in r²SCAN of a compound with moments on an open d shell can be several times too narrow.", "Spin–orbit coupling takes the ground state's largest spin moment from 0.51 to 0.34 μB."]}, "run_times": {"this_calculation": ["r²SCAN single point with force-theorem magnetic anisotropy, stopped by an error (22 atoms, 54 k-points, spin-polarised): 38 s on 16 vCPUs (Intel Xeon).", "r²SCAN single point (22 atoms, 54 k-points, spin-polarised): 89 s on 4 vCPUs (Intel Xeon).", "pymatgen, Ewald sums of magnetic dipoles: 2 s on 4 vCPUs (AMD EPYC).", "Together these used 16 vCPU-minutes."]}}